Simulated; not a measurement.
{"property": "adsorption energy", "adsorbate": "SiH4", "adsorbate_name": "silane", "adsorbate_formula": "H4Si", "surface": "dried amorphous SiO₂, with strained, exposed Si and 1.4 free OH per nm²", "series": ["Adsorption of the hydrides of Si, P, S and Cl on dried amorphous SiO₂, with strained, exposed Si and 1.4 free OH per nm², changing the element", "Adsorption of the chlorosilanes on dried amorphous SiO₂, with strained, exposed Si and 1.4 free OH per nm², changing the number of Cl", "Adsorption of the methylsilanes on dried amorphous SiO₂, with strained, exposed Si and 1.4 free OH per nm², changing the number of methyl groups", "Adsorption of the dimethylaminosilanes on dried amorphous SiO₂, with strained, exposed Si and 1.4 free OH per nm², changing the number of amino groups", "Adsorption of the compounds SiX4 on dried amorphous SiO₂, with strained, exposed Si and 1.4 free OH per nm², changing the ligands", "Adsorption of the compounds MH4 on dried amorphous SiO₂, with strained, exposed Si and 1.4 free OH per nm², changing the central atom M", "Adsorption of SiH4 on amorphous SiO₂, changing how the surface is ended"], "definition": "The energy of the slab with one adsorbate, less those of the relaxed clean slab and the free adsorbate, so that a negative one means binding. It has no zero-point, thermal or spin–orbit term.", "method": "Plane-wave PAW DFT, with a dipole correction and Gaussian smearing of 0.01 eV, extrapolated to none. r²SCAN+rVV10 relaxed the slabs at a cutoff of 570 eV with the Γ point. rev-vdW-DF2, RPBE-D3, HSE06-D3 and ωB97M-V are self-consistent single points on those structures, at 510 eV (570 for ωB97M-V). D3 is the dftd3 library's, with zero damping for RPBE and Becke–Johnson damping for HSE06. The free adsorbate is in a box, at Γ. The DFT code's cutoffs are the middle of a smooth edge, and its single points have its search for lower electronic states. The slab's runs have no spin, and that with the adsorbate was tested for a magnetic state.", "slab": "The slab was cut from a glass that the learned potential PET-MAD-S 1.6 quenched from the melt, and that r²SCAN+rVV10 relaxed to zero stress. Its lower part is held, and the cut bonds there are capped with H or OH. That potential chose which silanols to condense, and annealed the top, and r²SCAN+rVV10 then chose among several forms. Its cell has 58 O, 29 Si and 8 H, and one adsorbate on one side, which is 0.69 per nm².", "search": "The learned potential PET-MAD with D3 proposed poses from 80 starts and 48 further moves, and a second search proposed other sites for a product. DFT took a few steps in 13 trials, and went on to relax 6. The search was for the whole molecule, and didn't look for its reactions, whose products may lie much lower. Starts were put in contact, so a barrier may lie between the gas and a structure here.", "known_errors": "Against 14 measured energies of small molecules on hydroxylated silica, r²SCAN+rVV10 failed our check. It missed them by 0.51 eV on average (95% of their mean), mostly binding too strongly, and changes between like cases by 0.30 eV (326%). The other methods' errors in the energies were 83% in rev-vdW-DF2, 78% in RPBE-D3, 101% in HSE06-D3 and 93% in ωB97M-V. All but one of those cases set a powder against the best site of a small patch of glass, which has deep hollows and strained Si. They leave out additions across a Si–O bond, by a rule made after the first results. On quartz, the one crystal, r²SCAN+rVV10's error was 5%. None of those adsorbates had Si. In 76 adsorptions of molecules on silicon and, less often, its oxide and nitride, mostly weak ones, the mean differences from our values corrected to CCSD(T) were 8% (0.05 eV) for r²SCAN+rVV10, 10% for rev-vdW-DF2, 12% for ωB97M-V, 15% for RPBE-D3 and 17% for HSE06-D3. In 70 random cases, two searches that were at least as thorough as this one differed by over 0.05 eV in five (by up to 1.2 eV, or about 50%), and in a sixth only one of them found a minimum with the molecule whole. So a lower structure is missed in a few per cent or more. In 25 cases, 1.3 to 2 times the area moved the energy by 0.02 eV on average (1%), and 0.19 at most. In 27 cases on nine crystalline faces, a slab half as thick again moved it by 0.01 eV on average (1%) and 0.08 at most, but on rutile TiO₂(110) the thickness moved it by up to 0.3 eV (12%). ", "notes": ["This is one patch of 1.5 nm² of one glass, whose sites differ from each other and from other patches'. It has strained small rings, and hollows about 5 Å deep. Its two silanols are a vicinal pair, with no hydrogen bond. One top Si is strongly flattened, and may be unusually reactive.", "The energies here count from a higher, metastable form."], "adsorption_energy_eV": {"r²SCAN+rVV10": -0.28, "rev-vdW-DF2": -0.23, "RPBE-D3": -0.23, "HSE06-D3": -0.33, "ωB97M-V": -0.31}, "lower_product_from_another_start": {"about": "So in r²SCAN+rVV10 the whole adsorbate is at best metastable. The barrier to this wasn't calculated and may be high, and other products may lie lower.", "binding": "It is split into SiH3 (bonded to the surface's O) and H (bonded to the surface's Si). Within the adsorbate 1 Si–H bond opened. Within the slab 1 Si–O bond opened."}, "in_r²SCAN+rVV10": {"geometry": {"about": "A bond here is a distance within 0.4 Å of the sum of two covalent radii, or 0.3 Å with H.", "binding": "No atom of it is within bonding distance of the surface, and it has no ordinary hydrogen bond.", "pair_that_comes_nearest_to_a_bond_ang": {"adsorbate Si to surface O": 3.11}, "height_of_its_lowest_Si_over_the_outermost_O_ang": 0.7, "its_most_changed_bonds_free_and_adsorbed_ang": {"Si–H": [[1.481, 1.487], [1.481, 1.483], [1.481, 1.48], [1.481, 1.481]]}, "largest_move_in_the_slab_but_for_H_ang": {"O": 0.11}, "shortest_distance_to_its_periodic_images_ang": 9.75}, "parts_of_the_energy_eV": {"straining_the_slab": 0.02, "straining_the_adsorbate": 0.0, "joining_the_two_in_those_shapes": -0.29}, "rVV10's_term_within_the_whole_eV": -0.17, "bader_charges_e": {"net_on_the_adsorbate's_atoms": 0.01}, "dipole_of_the_free_adsorbate_debye": 0.0, "shift_of_the_vacuum_level_on_adsorption_eV": 0.1, "vibrations": {"about": "Harmonic and unscaled. The slab is fixed. Modes against the surface are rough, and those under 100 cm⁻¹ aren't listed.", "free_per_cm": [2243, 2243, 2242, 2233, 977, 977, 908, 907, 907], "adsorbed_per_cm": [2249, 2240, 2227, 2204, 977, 972, 915, 906, 902, 336, 254, 163], "change_of_zero_point_energy_on_adsorption_eV": 0.06}, "structure": {"about": "In Å, from the slab's nearest atom, with z along the outward normal.", "cell_ang": [[12.048, 0.0, 0.0], [-0.184, 12.041, 0.0], [0.0, 0.0, 27.0]], "adsorbate": ["Si 1.91 2.14 1.43", "H 0.43 2.27 1.45", "H 2.36 1.75 0.07", "H 2.35 1.14 2.43", "H 2.50 3.45 1.78"], "nearest_atoms_of_the_slab": ["H 0.00 0.00 0.00", "O 3.60 4.12 -0.85", "O 0.59 -0.53 0.54", "O 3.12 -1.13 0.14", "O 1.03 4.49 -0.67", "Si 2.48 5.34 -0.74", "O -1.82 3.94 -0.11", "O 5.45 0.56 0.39", "Si 1.58 -1.55 -0.23", "O 2.34 0.76 -3.19", "O 1.28 3.10 -2.89", "O 1.97 6.55 0.29", "Si -0.59 4.89 -0.70", "Si 4.73 -0.88 -0.02", "Si 4.67 3.53 -1.97", "O 5.60 2.33 -1.42", "O -0.22 0.62 -2.43", "O 1.40 -1.35 -1.86", "Si 2.44 2.30 -3.70", "O 3.85 2.93 -3.25", "Si 1.07 -0.22 -2.97"]}}, "orbital_levels_from_the_vacuum_eV": {"about": "A thin slab's edges differ from a thick crystal's, and may be those of either face. An empty level within 1.2 eV of the vacuum is left out.", "r²SCAN+rVV10": {"clean_slab_over_the_whole_zone": {"highest_filled": -8.0, "lowest_empty": -2.19}, "free_adsorbate": {"highest_filled": -8.83}, "with_the_adsorbate_on_the_mesh": {"highest_filled": -8.07, "lowest_empty": -2.25, "shares_of_those_on_the_adsorbate": [0.01, 0.04]}}, "HSE06": {"clean_slab_over_the_whole_zone": {"highest_filled": -8.93, "lowest_empty": -2.01}, "free_adsorbate": {"highest_filled": -9.45}, "with_the_adsorbate_on_the_mesh": {"highest_filled": -8.99, "lowest_empty": -2.05, "shares_of_those_on_the_adsorbate": [0.04, 0.05]}}}, "runs_below": "They are those on the slab with its adsorbate, and any that ran out of memory. The references' had like inputs, and are left out with their warnings. The first steps were stopped after six on purpose, which the DFT code can call a failure.", "run_times": ["search for poses with the learned potential PET-MAD-S 1.6.0 and D3 (100 atoms): 1,270 s on 16 vCPUs (AMD EPYC).", "r²SCAN+rVV10 first steps from several poses in the DFT code, 4 runs (100 atoms): 139 to 203 s each on 8 vCPUs (AMD EPYC).", "r²SCAN+rVV10 relaxation, 4 runs (100 atoms): 64 to 134 s each on 8 vCPUs (AMD EPYC).", "relaxations with a learned potential, and not DFT (100 atoms): 18 s on one shared H100.", "r²SCAN+rVV10 forces at displaced structures, for vibrations, in the DFT code (100 atoms): 827 s on 8 vCPUs (AMD EPYC).", "r²SCAN+rVV10 single point, 3 runs (100 atoms): 104 to 145 s each on 8 vCPUs (AMD EPYC).", "rev-vdW-DF2 and RPBE single points, 2 runs (100 atoms): 27 to 36 s each on 8 vCPUs (AMD EPYC).", "HSE06 single point, 2 runs (100 atoms): 10 to 12 s each on one H200.", "ωB97M-V single point, 2 runs (100 atoms): 14 to 21 s each on one H200."]}